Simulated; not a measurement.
{"formula": "SrPdIn2", "space_group": "Cmcm", "property": "vacancy", "of": {"defect": "Sr vacancy", "charge": 0}, "method": {"name": "r²SCAN supercell, relaxed in a fixed cell", "program": "dft", "known_error": "In 25 pure metals the vacancy's energy was 0.3 eV from the measured one on average and up to 1.1 eV off; no alloy or metallic compound was checked, and of magnetic compounds only two oxides, whose O vacancies were 0.3 and 0.9 eV too high."}, "notes": ["It is in a supercell of 48 atoms that repeats every 11.0 Å.", "In the compound the chemical potential of Sr is at most its element's, and wherever it is lower, the vacancy costs less by as much."], "caution": "Some of these results are doubtful; see the notes after them.", "values": {"formation_energy_with_its_atom_put_in_its_element_eV": 2.43, "the_same_with_no_atom_moved_eV": 2.61, "element_as": "fcc Sr (space group Fm-3m, ferromagnetic in r²SCAN, unlike the real metal; the moments lower that metal by about 8 meV per Sr atom)", "change_of_net_moment_muB": 0.0}, "structure": {"cell": {"a": 4.53, "b": 11.004, "c": 7.934}, "sites": [["Sr", "4c", 0, 0.0592, 0.25], ["Pd", "4c", 0, 0.78, 0.25], ["In", "8f", 0, 0.3461, 0.0548]], "relaxed_in": "r²SCAN", "starting_structure": "a calculated one from the Materials Project"}, "ground_state": {"method": "r²SCAN", "program": "dft", "energy_above_hull_meV_per_atom": 0, "magnetic_order": "none"}, "notes_on_the_results": {"notes": ["The energy with no atom moved is rough, since it adds the gain by relaxing as found on the relaxation's coarser k-points.", "Relaxing moves the nearest atoms: 3 Pd by between 0.08 Å inwards and 0.04 Å outwards; 10 In by 0.04 to 0.29 Å inwards.", "The final run's finer k-points lowered the vacancy's energy by 0.12 eV, which is included. A learned potential (PET-OMat) gave DFT its first guess, and found no other low minimum by pushing the atoms around this vacancy. From the undistorted crystal, DFT reached the same energy."]}, "run_times": {"this_property": ["The learned potential PET-OMat, relaxations of a supercell with a vacancy (47 atoms, 1 defect position): 26 s on 16 vCPUs (Intel Xeon).", "r²SCAN relaxation in a fixed cell, 3 runs (16 k-points): from 33 s (47 atoms, 5 steps) to 51 s (47 atoms, 4 steps) on 16 vCPUs, summing to 2.1 min.", "r²SCAN single point, 7 runs: from 23 s (47 atoms, 16 k-points) to 4.6 min (47 atoms, 144 k-points) on 16 vCPUs, summing to 9.4 min.", "r²SCAN single point (8 atoms, 96 k-points): 23 s on 4 vCPUs (Intel Xeon).", "Together these used 3.2 vCPU-hours.", "Its runs, timed or not, include those on the perfect crystal, but not any shared ones behind its element's energy."]}}